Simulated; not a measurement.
{"series": "Exchange of F in WF5 with a co-reactant, in the gas", "what_changes": "the co-reactant", "about": "These values are gathered from the members' own records, and the series may have further members that aren't given here. A pair of members is compared in the methods that have both. The methods disagree on it if two put it in opposite orders, each by more than any stated margin, and it's otherwise too close to tell if one is within that margin. Signs are counted likewise. A percentage is null where the mean size is within the margin. Agreement between methods doesn't show that they're right.", "quantities": [{"quantity": "the reaction's enthalpy at 298 K, in kJ/mol", "methods_and_checks": ["Single points, in Gaussian bases, on PBE0-D3(BJ) structures, with shared vibrational and spin–orbit terms. CCSD(T) is in a triple-zeta basis, with MP2's correction to quadruple zeta. A member may never have been made. The check that follows covers only the members that are marked as within it. On 30 measured exchange enthalpies (nearly all the mean, per ligand, of replacing all of a centre's halides, methyls or hydrides with HF or water), ωB97M-V is off by a mean of 5 kJ/mol (11%), and passes the marks that were set beforehand."], "members": [{"member": "H2, which leaves H on the centre and gives H–F", "ωB97M-V": 81.4, "PBE0-D3(BJ)": 78.0, "r²SCAN-D4": 96.9, "ωB97M(2)": 83.3, "CCSD(T)": 80.1}, {"member": "SiH4, which leaves H on the centre and gives SiH3–F", "ωB97M-V": -28.7, "PBE0-D3(BJ)": -22.0, "r²SCAN-D4": -17.3, "ωB97M(2)": -26.2, "CCSD(T)": -31.5}, {"member": "NH3, which leaves NH2 on the centre and gives H–F", "ωB97M-V": -20.2, "PBE0-D3(BJ)": -25.8, "r²SCAN-D4": -16.2, "ωB97M(2)": -23.5, "CCSD(T)": -28.3}], "agreement": {"margin": 4.0, "all methods": {"on_each_member's_sign": {"agree": 3, "disagree": 0}, "on_each_pair's_order": {"agree": 2, "disagree": 0, "too_close_to_tell": 1}}, "PBE0-D3(BJ) against ωB97M-V": {"on_each_member's_sign": {"agree": 3, "disagree": 0}, "on_each_pair's_order": {"agree": 2, "disagree": 0, "too_close_to_tell": 1}, "mean_difference": -0.767, "mean_absolute_difference_as_percent_of_the_mean_size": 12.0, "mean_absolute_difference_in_changes_between_members_as_percent_of_their_mean_size": 11.2}, "r²SCAN-D4 against ωB97M-V": {"on_each_member's_sign": {"agree": 3, "disagree": 0}, "on_each_pair's_order": {"agree": 2, "disagree": 0, "too_close_to_tell": 1}, "mean_difference": 10.3, "mean_absolute_difference_as_percent_of_the_mean_size": 23.7, "mean_absolute_difference_in_changes_between_members_as_percent_of_their_mean_size": 10.4}, "ωB97M(2) against ωB97M-V": {"on_each_member's_sign": {"agree": 3, "disagree": 0}, "on_each_pair's_order": {"agree": 2, "disagree": 0, "too_close_to_tell": 1}, "mean_difference": 0.367, "mean_absolute_difference_as_percent_of_the_mean_size": 5.9, "mean_absolute_difference_in_changes_between_members_as_percent_of_their_mean_size": 5.3}, "CCSD(T) against ωB97M-V": {"on_each_member's_sign": {"agree": 3, "disagree": 0}, "on_each_pair's_order": {"agree": 2, "disagree": 0, "too_close_to_tell": 1}, "mean_difference": -4.07, "mean_absolute_difference_as_percent_of_the_mean_size": 9.4, "mean_absolute_difference_in_changes_between_members_as_percent_of_their_mean_size": 6.2}}}, {"quantity": "the saddle point's enthalpy over the separate reactants at 298 K, in kJ/mol", "methods_and_checks": ["Single points, in Gaussian bases, on PBE0-D3(BJ) structures, with shared vibrational and spin–orbit terms. CCSD(T) is in a triple-zeta basis, with MP2's correction to quadruple zeta. A member may never have been made. The check that follows covers only the members that are marked as within it. A check on 9 measured activation energies (of β-hydride elimination from alkyls of B, Al and Ga, and of the decay of SiH4, Si2H6 and GeH4) missed its marks, as only 5 gave a saddle in PBE0. With ωB97M-V added for such saddles, 9 of the same cases give one, and ωB97M-V is off by a mean of 10 kJ/mol (6.3%), and most on Si2H6, whose saddle lies under its products. Its changes between like molecules are 83% off, and too few are clear for a verdict. Any complex of the two reactants isn't calculated here. Where a Lewis acid meets a base such as NH3 or H2O, the barrier from their complex can be higher by 100 kJ/mol or more."]}]}